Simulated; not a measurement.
{"formula": "RuGa2", "space_group": "Fddd", "property": "point defect", "of": {"defect": "C on Ga's site"}, "method": {"name": "DD-RSH-CAM supercell at one k-point, with the atoms held where r²SCAN left them after a search in PBEsol, and corrected for its size", "program": "VASP 6.6.1, with our DFT code for the band gap and the permittivities, our DFT code for the step to the valence-band top, and pydefect 0.10.1 for the correction", "known_error": "Seventeen donors' levels were 0.19 eV from measured ones on average, but the six deeper than 0.1 eV were 0.4 off and the worst 1.7. Any check of this hybrid's levels against measurement, here or in the notes, used r²SCAN's step from the supercell's highest filled level to the valence-band top. None was repeated with the hybrid's own step, which is used here. That step is calculated in our DFT code, and is taken to be the same in VASP."}, "notes": ["Charges from +1 to −1 were calculated, in a supercell of 48 atoms whose images lie 9.5 Å apart. There, at one mean-value k-point, away from Γ, VASP relaxed ten defect structures with PBEsol, and then, with r²SCAN, the best at each charge that the defect held. A relaxation stops, often at its first step in the second functional, once it is predicted to gain under 4 meV more in the first or 8 meV in the second, and that gain is counted. One that runs out of steps may have up to 50 meV left. The size correction (after Kumagai and Oba) uses a static permittivity of 39 to 95 by axis.", "This method can miss carriers that trap themselves on low-spin Co in its oxides, so it may miss one on Ru here, and a shallow level may in truth be deep.", "Only the nearest neighbours are listed, so longer bonds may be left out.", "A shallow level's depth isn't the hybrid's own, since the model takes its mass and permittivity from the study in r²SCAN.", "The remaining notes are on the crystal's structure and ground state.", "In an intermetallic compound, boride, carbide or silicide of a transition metal, the gap in r²SCAN can be too wide as well as too narrow."], "structure": {"origin_choice": 2, "cell": {"a": 4.726, "b": 8.186, "c": 8.682}, "sites": [["Ru", "8a", 0.125, 0.125, 0.125], ["Ga", "16f", 0.125, 0.4556, 0.125]], "relaxed_in": "r²SCAN", "starting_structure": "a calculated one from the Materials Project"}, "values": {"host_band_gap_eV": 0.32, "stable_charges": [0, -1], "transition_levels": [{"charges": "0/-1", "above_valence_band_eV": 0.0, "below_conduction_band_eV": 0.32, "kind": "shallow acceptor"}]}, "ground_state": {"method": "r²SCAN", "program": "our DFT code", "energy_above_hull_meV_per_atom": 0, "magnetic_order": "none"}, "notes_on_the_results": {"notes": ["VASP then ran DD-RSH-CAM on three of the defect's structures and on the perfect cell, with the atoms held. Those are the states that were stable in r²SCAN or might become so, and the hybrid hasn't tested any other charge. The valence-band top is the perfect cell's highest level, moved by DD-RSH-CAM's own step from its k-point to the true top, and the gap of 0.3 eV is DD-RSH-CAM's by our DFT code. The step from the perfect cell's highest filled level to the valence-band top is 0.94 eV, by two DD-RSH-CAM runs in our DFT code on r²SCAN's structures: the perfect supercell at its one k-point, and the crystal's own cell on a k-mesh. Having only one k-point shifts that level, usually downwards through the exact exchange, and counting the step from it cancels that error. DD-RSH-CAM's share of exact exchange falls from 100% at short range to 4% at long range, which is the inverse of the crystal's electronic permittivity, and is half way between at 0.3 Å. Where a band edge is made of d levels whose shell isn't full, DD-RSH-CAM's gap can be far too wide: by 1 to 3 eV in the monoxides from MnO to NiO (Liu et al., 2020, J. Phys.: Condens. Matter 32, 015502). In our tests it is 0.7 eV too wide in TiO₂, whose shell is empty, and in LiCoO₂, whose cobalt has no moment, it is 6.5 eV where HSE06 gives 4.2.", "As the Fermi level rises through the gap, the defect's charge goes from 0 to −1. (0/−1) is shallow: no deeper state of its hole was found, and a hydrogen-like model with a calculated band mass of 0.21 free-electron masses binds it by under 0.01 eV. No positive state was found to be stable in the gap (though the crossing (+1/−1) lies only 0.06 eV inside the valence band).", "Counting from the valence-band top, the study from r²SCAN's energies, in HSE06's gap of 0.6 eV, has (+1/−1) at 0.14 eV. That puts (+1/−1) 0.45 eV below HSE06's conduction-band bottom.", "At a charge of −1, it has 2 Ru at 1.90 to 2.02 Å and 4 Ga at 2.25 to 2.75 Å, where Ga had 5 Ru at 2.56 to 2.74 Å and 5 Ga at 2.58 to 2.77 Å (of which 3 Ru are now 3.35 to 3.63 Å away and 1 Ga is now 3.09 Å away), and lies 1.0 Å off the site."]}, "run_times": {"this_property": ["Our DFT code, r²SCAN DFPT permittivity and Born charges with their ground state (6 atoms, 256 k-points, 11×11×11 k-mesh for the density and further k-points of its own for the field's response): 86 s on 16 vCPUs (AMD EPYC).", "Our DFT code, RPA@r²SCAN dielectric matrix at one q-point with its ground state (6 atoms, 9 k-points, 754 empty bands, 150 eV screening cutoff): 11 s on 4 vCPUs (AMD EPYC).", "Our DFT code, DD-RSH-CAM single point (6 atoms, 6×6×6 k-mesh): 29 s on 16 vCPUs (AMD EPYC).", "Our DFT code, DD-RSH-CAM's screened stand-in single point with band energies (6 atoms, 6×6×6 k-mesh, bands at 5 k-points): 62 s on 16 vCPUs (AMD EPYC).", "Our DFT code, r²SCAN single point (6 atoms, 5×5×5 k-mesh): 5 s on 4 vCPUs (AMD EPYC).", "Our DFT code, HSE06 single point with band energies (6 atoms, 6×6×6 k-mesh, bands at 5 k-points): 66 s on 16 vCPUs (AMD EPYC).", "Our DFT code, r²SCAN single point with band energies (6 atoms, 6×6×6 k-mesh, bands at 4 k-points): 6 s on 4 vCPUs (AMD EPYC).", "Our DFT code, r²SCAN DFPT Γ-point phonons, permittivity and Born charges with their ground state (6 atoms, 256 k-points, 11×11×11 k-mesh for the density and further k-points of its own for the field's response): 62 s on 16 vCPUs (AMD EPYC).", "pydefect, finite-size charge corrections, 11 runs: 2 to 4 s each on 4 vCPUs (AMD EPYC), summing to 32 s.", "Our DFT code, DD-RSH-CAM single point of the perfect supercell for the step to the valence-band top (48 atoms, 1 k-point): 92 s on 16 vCPUs (Intel Xeon).", "Our DFT code, DD-RSH-CAM single point with band edges for the step to the valence-band top (6 atoms, 252 k-points): 9 s on 16 vCPUs (Intel Xeon).", "Its runs, timed or not, include those on the perfect crystal, and the semilocal search for the defect's structures."]}}